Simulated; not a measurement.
{"formula": "GeSb2Te4", "space_group": "R3m", "property": "point defect", "of": {"defect": "As on Ge's site"}, "method": {"name": "HSE06 supercell at one k-point, with the atoms held where r²SCAN+rVV10 left them after a search in PBEsol, and corrected for its size", "program": "VASP 6.6.1, with our DFT code for the band gap and the permittivities, and pydefect 0.10.1 for the correction", "known_error": "Twenty donors' levels were 0.13 eV from measured ones on average, but the eight deeper than 0.1 eV were 0.3 off and the worst 1.2."}, "notes": ["Charges from +1 to −1 were calculated, in a supercell of 49 atoms whose images lie 11.2 Å apart. There, at one mean-value k-point, away from Γ, VASP relaxed eleven defect structures with PBEsol, and then, with r²SCAN+rVV10, the best at each charge that the defect held. A relaxation stops, often at its first step in the second functional, once it is predicted to gain under 4 meV more in the first or 8 meV in the second, and that gain is counted. One that runs out of steps may have up to 50 meV left. The size correction (after Kumagai and Oba) uses a static permittivity of 23 to 141 by axis, from our DFT code's perturbation theory with r²SCAN. That functional gives this crystal a direct gap of only 0.33 eV, so the permittivity is a rough one, from a coarse k-mesh that avoids the points of high symmetry.", "Only the nearest neighbours are listed, so longer bonds may be left out.", "A shallow level's depth isn't the hybrid's own, since the model takes its mass and permittivity from the study in r²SCAN.", "The remaining notes are on the crystal's structure and ground state.", "Without spin–orbit coupling, a narrow gap in r²SCAN+rVV10 of a compound of Sb, Te, Hg or Tl can be too wide as well as too narrow.", "With spin–orbit coupling a gap in r²SCAN+rVV10 is usually too narrow, so it needn't be nearer the real one than the gap without."], "caution": "The crystal's structure or ground state is in some doubt; see the notes after the results.", "structure": {"cell": {"a": 4.223, "c": 42.779}, "sites": [["Ge", "3a", 0, 0, 0], ["Sb", "3a", 0, 0, 0.2422], ["Sb", "3a", 0, 0, 0.4816], ["Te", "3a", 0, 0, 0.1081], ["Te", "3a", 0, 0, 0.3663], ["Te", "3a", 0, 0, 0.6164], ["Te", "3a", 0, 0, 0.8624]], "relaxed_in": "r²SCAN+rVV10", "starting_structure": "a calculated one from the Materials Project"}, "values": {"host_band_gap_eV": 0.4, "stable_charges": [1, 0], "transition_levels": [{"charges": "+1/0", "above_valence_band_eV": 0.4, "below_conduction_band_eV": 0.0, "kind": "shallow donor"}]}, "ground_state": {"method": "r²SCAN+rVV10", "program": "our DFT code", "energy_above_hull_meV_per_atom": 17, "magnetic_order": "none"}, "notes_on_the_results": {"notes": ["VASP then ran HSE06 on two of the defect's structures and on the perfect cell, with the atoms held. Those are the states that were stable in r²SCAN or might become so, and the hybrid hasn't tested any other charge. The valence-band top is the perfect cell's highest level, moved by r²SCAN's step from its k-point to the true top, and the gap of 0.4 eV is HSE06's by our DFT code. Spin–orbit coupling is left out, and may narrow that gap by up to a few tenths of an eV.", "As the Fermi level rises through the gap, the defect's charge goes from +1 to 0. (+1/0) is shallow: no deeper state of its electron was found, and a hydrogen-like model with a calculated band mass of 0.32 free-electron masses binds it by under 0.01 eV. No negative state was found to be stable in the gap (though the crossing (+1/−1) lies only 0.02 eV inside the conduction band).", "Counting from the valence-band top, the study from r²SCAN+rVV10's energies, in the same gap, has (+1/−1) at 0.30 eV.", "At a charge of +1, it has 6 Te at 2.69 to 3.39 Å, where Ge had 6 Te at 2.82 to 3.25 Å.", "The remaining notes are on the crystal's structure and ground state.", "The crystal's relaxation moved far from the starting structure.", "Another structure of this formula, one from Alexandria in space group R-3m, lies 9 meV per atom below the crystal."]}, "run_times": {"this_property": ["Our DFT code, r²SCAN single point, 2 runs (7 atoms): 5 s (49 k-points) and 11 s (196 k-points) on 4 vCPUs (AMD EPYC).", "Our DFT code, r²SCAN single point with band energies, 7 runs (7 atoms): from 9 s (100 k-points, bands at 4 k-points) to 18 s (121 k-points, bands at 88 k-points) on 4 vCPUs (AMD EPYC), summing to 84 s.", "Our DFT code, HSE06 single point with band energies, 2 runs (7 atoms, 100 k-points): 30 min (bands at 3 k-points) and 34 min (bands at 5 k-points) on 16 vCPUs (AMD EPYC).", "Our DFT code, r²SCAN DFPT permittivity and Born charges with their ground state (7 atoms, 49 k-points): 7.0 min on 4 vCPUs (AMD EPYC).", "Our DFT code, r²SCAN DFPT Γ-point phonons with their ground state (7 atoms, 49 k-points): 7.3 min on 16 vCPUs (AMD EPYC).", "pydefect, finite-size charge corrections, 12 runs: 2 to 3 s each on 4 vCPUs, summing to 27 s.", "Its runs, timed or not, include those on the perfect crystal, and the semilocal search for the defect's structures."]}}